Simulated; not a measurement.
{"formula": "La2Cu2As3O", "space_group": "P2_1/m", "property": "Bader charges", "method": {"name": "r²SCAN, with Bader's analysis of the density", "program": "our DFT code", "known_error": "In our tests on over 100 crystals, our DFT code's and VASP's mean charges of an element differed by 0.01 e in the median, and by about 0.3 e at most, in perchlorates, where our DFT code's match a calculation with all the electrons."}, "notes": ["Sites are numbered by element in the order of the structure's list, and are given only where an element's atoms differ by 0.05 e or more.", "A Bader charge is not an oxidation state: in a salt it's usually smaller, and in an alloy it also counts how the atoms share the space.", "Our own script averages the atoms' charges, and gives any maximum of the density on a bond between two like atoms of a non-metal or metalloid to those atoms.", "Electrons between the atoms, as in an electride, count as an atom's unless the density has a maximum there.", "The remaining notes are on the crystal's structure and ground state.", "r²SCAN binds monovalent Cu in oxides too weakly against divalent Cu and the metal, by about 0.1 eV for each Cu atom in our test against measurement. So it makes Cu₂O unstable against CuO and Cu, though the real one is stable."], "structure": {"cell": {"a": 4.07, "b": 4.034, "c": 19.094, "beta": 90.71}, "sites": [["La", "2e", 0.2306, 0.25, 0.1324], ["La", "2e", 0.2537, 0.25, 0.5647], ["Cu", "2e", 0.7351, 0.25, 0.2717], ["Cu", "2e", 0.7608, 0.25, 0.7289], ["As", "2e", 0.2397, 0.25, 0.3408], ["As", "2e", 0.2656, 0.25, 0.8067], ["As", "2e", 0.6957, 0.25, 0.0022], ["O", "2e", 0.75, 0.25, 0.5003]], "relaxed_in": "r²SCAN", "starting_structure": "a guess, made by putting other elements into another crystal's structure, and relaxing or resizing it with learned potentials"}, "values": {"mean_charges_e": {"La": 1.79, "Cu": 0.15, "As": -0.85, "O": -1.34}, "charges_of_unlike_sites_e": {"La1": 1.58, "La2": 2.01, "As1": -0.87, "As2": -1.09, "As3": -0.59}, "mean_basin_volumes_Å3": {"La": 20.6, "Cu": 13.6, "As": 25.0, "O": 13.2}}, "ground_state": {"method": "r²SCAN", "program": "our DFT code", "energy_above_hull_meV_per_atom": 7, "magnetic_order": "none"}, "run_times": {"this_property": ["Our DFT code, r²SCAN single point with Bader charges (16 atoms, 288 k-points): 37 s on 16 vCPUs (AMD EPYC)."]}}